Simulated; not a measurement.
{"formula": "TbHI2", "space_group": "R3m", "property": "Bader charges", "method": {"name": "r²SCAN+rVV10, with Bader's analysis of the density", "program": "our DFT code", "known_error": "In our tests on ten compounds of lanthanides with 4f in the core, our DFT code's charge on the lanthanide was 0.03 to 0.08 e higher than VASP's, and no other element's differed by more."}, "notes": ["A Bader charge is not an oxidation state: in a salt it's usually smaller, and in an alloy it also counts how the atoms share the space.", "Our own script averages the atoms' charges, and gives any maximum of the density on a bond between two like atoms of a non-metal or metalloid to those atoms.", "The values leave out spin–orbit coupling.", "The remaining notes are on the crystal's structure and ground state.", "Tb is calculated as trivalent, with its 4f electrons held in the core, so their moment and levels are left out. Its PAW file is pslibrary's, regenerated with an added f projector that was set by agreement with VASP.", "The gap in r²SCAN+rVV10 is usually too narrow, but the 4f levels that are left out, above all Pr's and Tb's, can really lie inside a wide gap, and make the real one narrower still.", "With spin–orbit coupling a gap in r²SCAN+rVV10 is usually too narrow, so it needn't be nearer the real one than the gap without.", "The ground state's values with spin–orbit coupling are our DFT code's without it, plus the changes that VASP finds in r²SCAN, since our DFT code can't add it with our PAW files that hold 4f electrons in the core."], "caution": "The crystal's structure or ground state is in some doubt; see the notes after the results.", "structure": {"cell": {"a": 3.987, "c": 23.151}, "sites": [["Tb", "3a", 0, 0, 0], ["H", "3a", 0, 0, 0.3333], ["I", "3a", 0, 0, 0.5754], ["I", "3a", 0, 0, 0.7579]], "relaxed_in": "r²SCAN+rVV10", "starting_structure": "a calculated one from the Open Quantum Materials Database"}, "values": {"mean_charges_e": {"Tb": 1.84, "H": -0.63, "I": -0.6}, "mean_basin_volumes_Å3": {"Tb": 16.2, "H": 8.2, "I": 41.0}}, "ground_state": {"method": "r²SCAN+rVV10", "program": "our DFT code", "energy_above_hull_meV_per_atom": 0, "magnetic_order_without_4f_moments": "none"}, "notes_on_the_results": {"notes": ["The remaining notes are on the crystal's structure and ground state.", "The ground state's band edges weren't searched for again with spin–orbit coupling, so its gap with that may be too wide."]}, "run_times": {"this_property": ["Our DFT code, r²SCAN+rVV10 single point with Bader charges (4 atoms, 432 k-points): 19 s on 4 vCPUs (Intel Xeon)."]}}